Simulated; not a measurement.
{"material": "amorphous As₁₅Ge₉Te₅₆S₂₀", "nominal_atomic_percent": {"As": 15.0, "Ge": 9.0, "S": 20.0, "Te": 56.0}, "how_its_cells_were_made": "A learned potential (a NEP) cooled 6 melts of about 100 atoms (starting temperature 1200 K) at 0.7 K/ps, under 0.3 GPa, and another, PET-MAD, annealed them. VASP, in r²SCAN+rVV10 without spin, then relaxed each glass's atoms and volume at 0 K. The melts were cooled under a load, which was chosen to bring six trial glasses near their measured densities. So fast a quench leaves more disorder than a real glass has, and the composition may really crystallise or unmix.", "cell": "Number 5 of 6. One cell's values scatter about the glass's.", "atoms_in_the_cell": {"As": 14, "Ge": 9, "S": 20, "Te": 55}, "structure": {"method": "A learned potential's quench, last relaxed in r²SCAN+rVV10 by our DFT code.", "cubic_cell_side_angstrom": 14.707, "positions_angstrom": {"As": [[7.35, 0.82, 13.89], [4.62, 9.12, 14.0], [10.01, 10.65, 9.08], [5.06, 11.83, 11.23], [7.77, 12.38, 3.25], [12.56, 7.34, 3.37], [1.61, 2.58, 7.44], [6.14, 7.89, 10.44], [6.13, 4.74, 2.24], [6.01, 8.06, 1.07], [0.81, 0.11, 13.73], [5.18, 2.97, 7.33], [11.38, 14.1, 3.88], [1.55, 7.33, 0.03]], "Ge": [[9.56, 12.77, 4.89], [9.74, 1.25, 1.74], [8.76, 6.25, 0.35], [9.96, 3.3, 13.71], [10.34, 9.89, 3.51], [7.18, 10.78, 7.83], [10.03, 6.99, 9.72], [11.44, 6.35, 12.88], [6.21, 11.28, 4.8]], "S": [[8.13, 5.85, 2.47], [9.78, 7.5, 11.88], [10.37, 7.69, 3.86], [9.47, 1.23, 13.0], [14.25, 8.3, 14.48], [3.54, 1.4, 7.67], [10.88, 3.06, 1.01], [8.45, 10.41, 2.39], [10.2, 1.35, 3.93], [9.08, 8.62, 8.51], [6.85, 9.49, 5.91], [11.43, 4.16, 12.28], [8.11, 4.55, 13.75], [2.76, 9.15, 0.62], [10.33, 10.77, 5.56], [7.73, 8.06, 14.27], [8.87, 5.1, 9.28], [10.97, 6.61, 0.35], [7.55, 1.57, 1.33], [5.11, 6.02, 0.66]], "Te": [[0.1, 3.99, 10.61], [12.46, 4.8, 4.13], [4.11, 1.07, 14.5], [4.48, 14.12, 2.44], [14.14, 4.51, 1.15], [0.45, 13.71, 7.32], [12.38, 13.84, 10.86], [6.12, 3.46, 11.15], [11.38, 0.86, 7.32], [5.4, 6.09, 4.47], [4.92, 9.87, 9.28], [13.46, 8.51, 5.68], [0.36, 0.45, 1.64], [3.22, 4.6, 5.35], [7.66, 12.92, 14.35], [3.21, 13.34, 10.16], [3.11, 3.27, 1.27], [5.82, 12.98, 6.79], [5.25, 6.62, 8.32], [4.12, 7.07, 12.22], [12.35, 10.64, 2.11], [3.76, 2.33, 11.91], [1.5, 7.64, 8.92], [1.87, 13.06, 2.58], [0.93, 6.58, 6.14], [4.9, 12.54, 14.27], [2.52, 5.08, 9.67], [4.09, 1.93, 3.86], [12.57, 6.92, 9.14], [14.44, 10.37, 8.43], [8.91, 11.28, 11.4], [1.53, 12.27, 13.99], [1.14, 6.3, 2.43], [10.77, 4.61, 6.28], [13.81, 7.35, 12.25], [14.43, 10.74, 4.27], [3.05, 8.62, 5.01], [0.33, 1.14, 5.57], [2.26, 9.11, 11.53], [4.26, 10.56, 3.27], [12.77, 4.24, 8.29], [10.5, 1.01, 10.0], [8.63, 14.01, 6.99], [7.16, 13.25, 10.48], [12.91, 14.41, 13.5], [1.95, 10.83, 6.31], [1.26, 3.75, 13.88], [12.24, 9.92, 10.35], [12.47, 12.99, 7.39], [7.68, 5.62, 7.2], [0.37, 1.37, 9.48], [6.5, 2.01, 5.26], [10.66, 13.53, 1.4], [6.91, 1.86, 9.07], [0.99, 11.99, 11.2]]}}, "density": {"method": "The volume that VASP's r²SCAN+rVV10 gave after the learned potential's quench.", "known_error": "It was about 4% under the measured density in 32 chalcogenide glasses and films.", "g_per_cm3": 4.89}, "thermal_conductivity": {"method": "Calculated by the harmonic theory of Allen and Feldman, in r²SCAN+rVV10 without spin, by our plane-wave PAW DFT code. That relaxed the cell's atoms again at its volume, to 0.003 eV/Å, and found its force constants by perturbation theory, at 300 eV and Γ. They were interpolated to 4×4×4 wavevectors. The long-ranged forces of the Born charges are left out in this cell, where the filled and empty levels at that k-point, which may be a defect's, lie within 0.5 eV, and the levels there are smeared by 0.05 eV. A mode's diffusivity sums its couplings to the others by the heat flux, and we gave that sum's delta function a Gaussian's standard deviation of 0.34 meV, which is four spacings of the lower half of the modes. The modes have Bose–Einstein statistics, and the structure is frozen at every temperature. Anharmonicity, the long free paths of sound waves, any electrons' heat and a film's interfaces are left out.", "known_error": "It usually reads low, and it failed its check on changes. For about 35 chalcogenide glasses and films at room temperature, it gave a median of about 0.75 of the measured value, and 0.6 to 1.15 for eight in ten. Most bulk selenides read about 0.7, as did Ge₂Sb₂Te₅, the best-measured film, while one laboratory's films and two Te-rich glasses mostly read high. It followed the changes among bulk Ge–Ga–Se glasses, but among like tellurides it did worse than assuming none. Other temperatures are unchecked, and many such glasses soften or crystallise below 600 K.", "at_300_k_w_per_m_k": 0.137, "along_x_y_and_z_at_300_k_w_per_m_k": [0.151, 0.132, 0.128], "by_temperature_w_per_m_k": {"100 K": 0.128, "150 K": 0.133, "200 K": 0.135, "250 K": 0.136, "300 K": 0.137, "400 K": 0.137, "500 K": 0.138, "600 K": 0.138}}, "run_times": ["r²SCAN+rVV10 relaxation, perturbation theory and Allen–Feldman sums in our DFT code (98 atoms): 873 s on 16 vCPUs (AMD EPYC)."]}